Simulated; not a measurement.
{"series": "Core levels after adsorption of the compounds MMe3 on bare Ge(100), with buckled dimers (p(2×2))", "what_changes": "the central atom M", "about": "These values are gathered from the members' own records, and the series may have further members that aren't given here. A pair of members is compared in the methods that have both. The methods disagree on it if two put it in opposite orders, each by more than any stated margin, and it's otherwise too close to tell if one is within that margin. Signs are counted likewise. A percentage is null where the mean size is within the margin. Agreement between methods doesn't show that they're right.", "quantities": [{"quantity": "shift of the named atom's line from the free molecule's, in eV", "methods_and_checks": ["Plane-wave PAW DFT in VASP 6.6.1, as the difference of total energies with and without a core hole, corrected on a surface for the hole's periodic images. Each functional takes the same structure, which r²SCAN+rVV10 in our DFT code relaxed, mostly from a learned potential's proposal. Each element's binding energies are tied to one measured line, so the functionals' agreement on their size shows little, and it's their changes between members that test them. The runs have a frozen core, and on our test molecules r²SCAN's 2p shifts of Al, Si, P and S were on average 6 to 7% larger than all-electron PySCF's, by up to 0.6 eV, and some metals' were off by as large a share or more. A small shift whose initial- and final-state parts nearly cancel can be off by a larger one. A member with unlike atoms of an element gives the sort that its note names. Unless the quantity names an element, that atom can be of another element from one member to the next, as the one that binds comes first. Outside metals each face has its own zero, its vacuum level, so a change of binding energy between faces includes that of their potentials, and spectra wouldn't show it as it stands. Members can differ in their site and coverage, and their own records have the known errors."], "members": [{"member": "AlMe3", "note": "2p3/2 of Al in AlMe3, bonded to 3 C, and to 2 Ge of the surface; counted from free AlMe3's Al bonded to 3 C; its sort is unchecked against measurements", "r²SCAN": -0.94, "HSE06": -0.94, "PBEsol": -1.08}, {"member": "GaMe3", "note": "2p3/2 of Ga in GaMe3, bonded to 3 C, and to Ge of the surface; counted from free GaMe3's Ga bonded to 3 C; its sort is unchecked against measurements", "r²SCAN": -2.96, "HSE06": -3.01, "PBEsol": -2.94}], "agreement": {"margin": 0.1, "all methods": {"on_each_member's_sign": {"agree": 2, "disagree": 0}, "on_each_pair's_order": {"agree": 1, "disagree": 0}}, "HSE06 against r²SCAN": {"on_each_member's_sign": {"agree": 2, "disagree": 0}, "on_each_pair's_order": {"agree": 1, "disagree": 0}, "mean_difference": -0.025, "mean_absolute_difference_as_percent_of_the_mean_size": 1.3, "mean_absolute_difference_in_changes_between_members_as_percent_of_their_mean_size": 2.5}, "PBEsol against r²SCAN": {"on_each_member's_sign": {"agree": 2, "disagree": 0}, "on_each_pair's_order": {"agree": 1, "disagree": 0}, "mean_difference": -0.06, "mean_absolute_difference_as_percent_of_the_mean_size": 4.1, "mean_absolute_difference_in_changes_between_members_as_percent_of_their_mean_size": 7.9}}}, {"quantity": "C 1s binding energy from the clean face's vacuum level, in eV", "methods_and_checks": ["Plane-wave PAW DFT in VASP 6.6.1, as the difference of total energies with and without a core hole, corrected on a surface for the hole's periodic images. Each functional takes the same structure, which r²SCAN+rVV10 in our DFT code relaxed, mostly from a learned potential's proposal. Each element's binding energies are tied to one measured line, so the functionals' agreement on their size shows little, and it's their changes between members that test them. The runs have a frozen core, and on our test molecules r²SCAN's 2p shifts of Al, Si, P and S were on average 6 to 7% larger than all-electron PySCF's, by up to 0.6 eV, and some metals' were off by as large a share or more. A small shift whose initial- and final-state parts nearly cancel can be off by a larger one. A member with unlike atoms of an element gives the sort that its note names. Unless the quantity names an element, that atom can be of another element from one member to the next, as the one that binds comes first. Outside metals each face has its own zero, its vacuum level, so a change of binding energy between faces includes that of their potentials, and spectra wouldn't show it as it stands. Members can differ in their site and coverage, and their own records have the known errors."], "members": [{"member": "AlMe3", "note": "1s of C in AlMe3, bonded to 3 H and Al, and to Ge of the surface; its sort is unchecked against measurements", "r²SCAN": 289.32, "HSE06": 289.31, "PBEsol": 289.28}, {"member": "GaMe3", "note": "1s of C in GaMe3, bonded to 3 H and Ga; its sort is unchecked against measurements", "r²SCAN": 287.39, "HSE06": 287.37, "PBEsol": 287.48}], "agreement": {"margin": 0.1, "all methods": {"on_each_member's_sign": {"agree": 2, "disagree": 0}, "on_each_pair's_order": {"agree": 1, "disagree": 0}}, "HSE06 against r²SCAN": {"on_each_member's_sign": {"agree": 2, "disagree": 0}, "on_each_pair's_order": {"agree": 1, "disagree": 0}, "mean_difference": -0.015, "mean_absolute_difference_as_percent_of_the_mean_size": 0.0, "mean_absolute_difference_in_changes_between_members_as_percent_of_their_mean_size": 0.5}, "PBEsol against r²SCAN": {"on_each_member's_sign": {"agree": 2, "disagree": 0}, "on_each_pair's_order": {"agree": 1, "disagree": 0}, "mean_difference": 0.025, "mean_absolute_difference_as_percent_of_the_mean_size": 0.0, "mean_absolute_difference_in_changes_between_members_as_percent_of_their_mean_size": 6.7}}}, {"quantity": "shift from the substrate's own line, of a surface atom that the species has changed, in eV", "methods_and_checks": ["Plane-wave PAW DFT in VASP 6.6.1, as the difference of total energies with and without a core hole, corrected on a surface for the hole's periodic images. Each functional takes the same structure, which r²SCAN+rVV10 in our DFT code relaxed, mostly from a learned potential's proposal. Each element's binding energies are tied to one measured line, so the functionals' agreement on their size shows little, and it's their changes between members that test them. The runs have a frozen core, and on our test molecules r²SCAN's 2p shifts of Al, Si, P and S were on average 6 to 7% larger than all-electron PySCF's, by up to 0.6 eV, and some metals' were off by as large a share or more. A small shift whose initial- and final-state parts nearly cancel can be off by a larger one. A member with unlike atoms of an element gives the sort that its note names. Unless the quantity names an element, that atom can be of another element from one member to the next, as the one that binds comes first. Outside metals each face has its own zero, its vacuum level, so a change of binding energy between faces includes that of their potentials, and spectra wouldn't show it as it stands. Members can differ in their site and coverage, and their own records have the known errors."], "members": [{"member": "AlMe3", "note": "3d5/2 of surface Ge bonded to 3 Ge, and to C and Al of the species; its sort is unchecked against measurements", "r²SCAN": 0.47, "HSE06": 0.51, "PBEsol": 0.41}, {"member": "GaMe3", "note": "3d5/2 of surface Ge bonded to 3 Ge, and to Ga of the species; its sort is unchecked against measurements", "r²SCAN": -0.47, "HSE06": -0.42, "PBEsol": -0.42}], "agreement": {"margin": 0.1, "all methods": {"on_each_member's_sign": {"agree": 2, "disagree": 0}, "on_each_pair's_order": {"agree": 1, "disagree": 0}}, "HSE06 against r²SCAN": {"on_each_member's_sign": {"agree": 2, "disagree": 0}, "on_each_pair's_order": {"agree": 1, "disagree": 0}, "mean_difference": 0.045, "mean_absolute_difference_as_percent_of_the_mean_size": 9.6, "mean_absolute_difference_in_changes_between_members_as_percent_of_their_mean_size": 1.1}, "PBEsol against r²SCAN": {"on_each_member's_sign": {"agree": 2, "disagree": 0}, "on_each_pair's_order": {"agree": 1, "disagree": 0}, "mean_difference": -0.005, "mean_absolute_difference_as_percent_of_the_mean_size": 11.7, "mean_absolute_difference_in_changes_between_members_as_percent_of_their_mean_size": 11.7}}}]}